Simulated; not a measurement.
{"formula": "CrP2", "space_group": "C2/m", "property": "Seebeck coefficient against doping and temperature", "of": {"carriers": "electrons"}, "method": {"name": "Boltzmann equation at a constant relaxation time, on r²SCAN's bands with spin–orbit coupling", "program": "The DFT code and BoltzTraP2 26.3.1", "known_error": "In our tests on six undoped semimetals at 300 K, it had the wrong sign in four, and missed the measured coefficients by 9 to 177 μV/K. In later tests with the DFT code on ScAs and WSi₂, whose bands overlap by over 1 eV, it had the right signs, and missed their small coefficients by up to 7 μV/K. Our only test on a doped crystal whose bands overlap by over 0.1 eV in r²SCAN was Cu₃SbSe₄, which is really a semiconductor, and there it missed measured coefficients by up to 340 μV/K."}, "notes": ["Each mass is that of one parabolic band with as many electrons and the same conductivity or Seebeck coefficient. Those are of the electrons alone, and count the undoped crystal's own among them.", "The values without an axis are for grains of all orientations side by side. In so low a symmetry the axes are the conductivity's principal ones, which are found anew at each doping and temperature.", "While one sign of carrier conducts, the coefficient depends on how the relaxation time changes with energy, and not on its length. The second set of values has scattering in proportion to the density of states, which in doped crystals missed measurements by more, nearly always falling short, and sometimes had the wrong sign. Among undoped semimetals it had the measured sign in CoSi, NbP, NbAs, TaAs and ScAs, but on r²SCAN's bands not in Fe₂VAl.", "Doping only moves the Fermi level in the static crystal's bands, which is crude at 10²¹ per cm³. Phonon drag and polarons are left out, and whether the crystal can be so doped or so heated isn't calculated.", "The remaining notes are on the crystal's structure and ground state.", "The measured crystal that matches it was made under high pressure, and may be only metastable at normal pressure.", "A real form can lie above another if it is made at high pressure or temperature. DFT can also misrank two forms, as r²SCAN puts rutile above anatase, and hcp Co above bcc.", "r²SCAN puts the magnetic metals Cr, Fe and Co too low in energy beside many of their compounds, so one that has been made can seem unstable, most of all where that element is among its competing phases."], "caution": "Some of these results are doubtful; see the notes after them.", "structure": {"cell": {"a": 8.132, "b": 3.008, "c": 7.054, "beta": 119.44}, "sites": [["Cr", "4i", 0.1578, 0, 0.2047], ["P", "4i", 0.1447, 0, 0.5289], ["P", "4i", 0.3985, 0, 0.0963]], "relaxed_in": "r²SCAN", "starting_structure": "a measured one from the Crystallography Open Database"}, "values": {"net_doping_per_cm3": [1e+18, 1e+19, 1e+20, 1e+21], "seebeck_coefficient_microvolt_per_K": {"300 K": [11, 11, 11, 12], "600 K": [17, 17, 17, 15], "900 K": [16, 16, 16, 11]}, "seebeck_coefficient_with_scattering_by_density_of_states_microvolt_per_K": {"300 K": [7, 7, 8, 8], "600 K": [6, 6, 7, 6], "900 K": [1, 1, 2, 3]}, "seebeck_coefficient_by_axis_microvolt_per_K": {"best conducting": {"300 K": [14, 14, 15, 16], "600 K": [24, 24, 24, 21], "900 K": [25, 25, 25, 19]}, "second": {"300 K": [-4, -4, -4, -1], "600 K": [-9, -9, -8, -4], "900 K": [-13, -13, -13, -9]}, "third": {"300 K": [15, 15, 16, 18], "600 K": [23, 23, 23, 18], "900 K": [17, 17, 16, 5]}}, "conductivity_over_relaxation_time_1e18_per_ohm_m_s": {"300 K": [98, 98, 97, 88], "600 K": [97, 97, 97, 90], "900 K": [98, 98, 97, 93]}, "conductivity_over_relaxation_time_by_axis_1e18_per_ohm_m_s": {"best conducting": {"300 K": [190, 190, 180, 160], "600 K": [190, 180, 180, 170], "900 K": [190, 190, 180, 170]}, "second": {"300 K": [61, 61, 61, 62], "600 K": [60, 61, 61, 62], "900 K": [60, 60, 60, 62]}, "third": {"300 K": [47, 46, 46, 40], "600 K": [46, 46, 46, 41], "900 K": [47, 47, 47, 45]}}, "undoped_seebeck_coefficient_microvolt_per_K": {"300 K": 11, "600 K": 17, "900 K": 16}, "undoped_seebeck_coefficient_with_scattering_by_density_of_states_microvolt_per_K": {"300 K": 7, "600 K": 6, "900 K": 1}, "undoped_seebeck_coefficient_by_axis_microvolt_per_K": {"best conducting": {"300 K": 14, "600 K": 24, "900 K": 25}, "second": {"300 K": -4, "600 K": -9, "900 K": -13}, "third": {"300 K": 15, "600 K": 23, "900 K": 17}}, "undoped_conductivity_over_relaxation_time_1e18_per_ohm_m_s": {"300 K": 98, "600 K": 97, "900 K": 98}, "undoped_conductivity_over_relaxation_time_by_axis_1e18_per_ohm_m_s": {"best conducting": {"300 K": 190, "600 K": 190, "900 K": 190}, "second": {"300 K": 61, "600 K": 60, "900 K": 60}, "third": {"300 K": 47, "600 K": 46, "900 K": 47}}, "undoped_carriers_of_each_sign_per_cm3": {"300 K": 1.6e+21, "600 K": 1.7e+21, "900 K": 1.8e+21}, "fermi_level_above_the_conduction_band_bottom_eV": {"300 K": [0.53, 0.53, 0.54, 0.59], "600 K": [0.53, 0.53, 0.54, 0.6], "900 K": [0.54, 0.54, 0.54, 0.6]}, "conductivity_mass_in_electron_masses": {"300 K": [0.87, 0.88, 0.88, 0.95], "600 K": [0.9, 0.9, 0.91, 0.98], "900 K": [0.95, 0.95, 0.95, 1.0]}, "seebeck_mass_in_electron_masses": {"300 K": [0.68, 0.68, 0.68, 0.71], "600 K": [0.73, 0.73, 0.74, 0.82], "900 K": [0.83, 0.83, 0.84, 0.94]}, "overlap_of_these_bands_eV": 0.75}, "ground_state": {"method": "r²SCAN", "program": "dft", "energy_above_hull_meV_per_atom": 79, "magnetic_order": "none"}, "notes_on_the_results": {"notes": ["The undoped crystal's own electrons and holes change the coefficient by 10 μV/K or more up to 10²¹ per cm³ at 300 K, up to 10²¹ at 600 K and up to 10²¹ at 900 K, and the second set's often at heavier doping and lower temperature too. Those values, of which some even have their sign reversed, hang on the overlap, and on giving electrons and holes the same relaxation time. r²SCAN can close a real gap. HSE06 gives these bands no gap.", "The bands have an overlap of 0.75 eV, against an overlap of 0.75 eV without spin–orbit coupling. A narrow gap or an overlap can change much with the method, and these results with it.", "Within 0.3 eV of their bottom, the conduction bands have minima at the zone-boundary point k = (1, 0, 0) (one valley). Here k is in the reciprocal axes of the conventional cell. Valleys with a barrier of under 15 meV between them count as one.", "BoltzTraP2 interpolated the bands from 664 k-points that symmetry leaves distinct, and misses further points in and around the overlap by about 3 meV.", "If the real crystal has a gap, even HSE06 may leave it too narrow or closed, since the structure was relaxed without one, which can move the bonds that set it.", "The undoped values hang on the overlap, and the coefficient above all on the assumption that electrons and holes have the same relaxation time.", "No doping that was calculated gives the coefficient the carriers' own sign, so they have no power factor.", "The remaining notes are on the crystal's structure and ground state.", "Another structure of this formula, one built by analogy with a form of CrSb₂, in space group Pnnm, lies 68 meV per atom below the crystal."]}, "run_times": {"this_property": ["r²SCAN+SOC single point with band energies, 3 runs (6 atoms, 800 k-points): from 16 s (bands at 134 k-points) to 19 s (bands at 265 k-points) on 16 vCPUs (AMD EPYC), summing to 54 s.", "BoltzTraP2, band interpolation and Boltzmann transport (6 atoms, 9 bands, 664 irreducible k-points): 15 s on 4 vCPUs (AMD EPYC).", "BoltzTraP2, band interpolation and search for valleys (6 atoms, 9 bands, 664 irreducible k-points): 7 s on 4 vCPUs (AMD EPYC).", "Together these used 16 vCPU-minutes."]}}